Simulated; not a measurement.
{"formula": "ZnO", "space_group": "P6_3mc", "property": "orbital make-up of the electronic states", "method": {"name": "r²SCAN, with Löwdin's projections of the states", "program": "our DFT code", "known_error": "In our tests on 61 crystals, our DFT code and VASP agreed within 0.05 eV on a centre and 1 point on a share nine times in ten, but another choice of orbitals often changes a share by 10 to 60% of itself, and typically moves a centre by 0.1 eV, or by 0.3 for an early metal's d and 0.7 for a metal's p."}, "notes": ["Our DFT code projects the states on free atoms' orbitals, made orthogonal by Löwdin's method, and our own script averages over energy, so counts and shares are approximate.", "A shell's centre is the mean energy of the middle 80% of its filled states, over all its element's atoms, and its marks are the means around their 10% and 90% points. Its count includes its share of the bonds, so a formally empty shell has one too.", "What a shell has below the lowest energy that is counted, as in the 2s bands of N, O and F, is left out, so its count can be short.", "In our tests against measurement (in arXiv:1505.05245 and arXiv:2007.11150), r²SCAN put the d states of Zn and Cd 1.6 to 3.2 eV too high.", "Energies are from the valence-band top, and states are counted down to −12 eV, or −17 for Zn 3d. A shell may have gaps between its marks, so its centre is a mean and needn't be a level. Weight in a distant band can pull a mark far out, and the centre too.", "The shares of the highest filled and the lowest empty state are means over any states that are degenerate with them. Those within 0.3 eV can differ, since a flatter band nearby can outweigh that state.", "The remaining notes are on the crystal's structure and ground state.", "The gap of an oxide of Zn, Cd, In or tetravalent Sn in r²SCAN is often half the real one."], "caution": "Some of these results are doubtful; see the notes after them.", "values": {"filled_shells": {"Zn 3d": {"electrons_per_atom": 9.9, "centre_eV": -4.62, "lower_mark_eV": -5.8, "upper_mark_eV": -2.3}, "O 2p": {"electrons_per_atom": 5.4, "centre_eV": -3.14, "lower_mark_eV": -5.9, "upper_mark_eV": -0.8}}, "shares_within_0.3_eV_of_the_valence_band_top_percent": {"O 2p": 74, "Zn 3d": 25, "the rest": 1}, "shares_within_0.3_eV_of_the_conduction_band_bottom_percent": {"O 2p": 8, "Zn 3d": 1, "the rest": 91}, "shares_of_the_highest_filled_state_percent": {"O 2p": 74, "Zn 3d": 25, "the rest": 1}, "shares_of_the_lowest_empty_state_percent": {"the rest": 100}}, "structure": {"cell": {"a": 3.236, "c": 5.21}, "sites": [["Zn", "2b", "1/3", "2/3", 0], ["O", "2b", "1/3", "2/3", 0.3798]], "relaxed_in": "r²SCAN", "starting_structure": "a measured one from the Crystallography Open Database"}, "ground_state": {"method": "r²SCAN", "program": "our DFT code", "energy_above_hull_meV_per_atom": 0, "magnetic_order": "none"}, "notes_on_the_results": {"notes": ["The rest of the states lies in shells that aren't named, such as most elements' outer s, or in no orbital, as between the atoms. At the conduction-band bottom it is so large that the named shells are a poor description. Most metals' empty p shells aren't projected on, so their neighbours' counts and shares take in part of that weight."]}, "run_times": {"this_property": ["Our DFT code, r²SCAN single point with density of states (4 atoms, 405 k-points, 4,400-point k-mesh for the density of states): 8 s on 4 vCPUs (AMD EPYC)."]}}